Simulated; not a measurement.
{"formula": "NiF2", "space_group": "Pbcn", "property": "magnetic ordering temperature, exchange couplings and magnons", "method": {"name": "r²SCAN+U (U = 2.4 eV on Ni) fit to collinear orders' energies, with a classical Monte Carlo", "program": "The DFT code and UppASD 6.0.2", "known_error": "On oxides and fluorides with a U it was mostly too low, and came within a quarter of the measured ordering temperature for 7 of 9 in our first test but only 1 of 11 in a second, where it gave 0.1 to 2 times the measured one, and it was far too high for a ferromagnetic iodide."}, "notes": ["The couplings are from the energies of collinear orders, with the relaxed crystal held. 24 runs were made, in cells of up to 24 atoms. The k-meshes have 36 to 72 points.", "The magnons are from linear spin-wave theory without anisotropy.", "The Curie–Weiss temperature is much rougher than an ordering temperature, and can have the wrong sign where couplings compete.", "A coupling's neighbours are the number of such pairs that an atom of its first site has, on average.", "With the same couplings, quantum spins S would have mean-field and Curie–Weiss temperatures (S + 1)/S times as large as these classical ones.", "With a U the couplings and magnons may still be too strong. Classical spins order too low, which can hide that in the temperature.", "The remaining notes are on the crystal's structure and ground state.", "In our tests on five chlorides and bromides, the gap in r²SCAN with a U was up to 1.5 eV too narrow. We have tested no fluoride, whose gap may be several eV too narrow.", "r²SCAN+U can choose the wrong magnetic order, or give one to a crystal that really has none."], "caution": "The crystal's structure or ground state is in some doubt; see the notes after the results.", "structure": {"cell": {"a": 4.548, "b": 5.638, "c": 5.122}, "sites": [["Ni", "4c", 0, 0.1458, 0.25], ["F", "8d", 0.2354, 0.1165, 0.5816]], "relaxed_in": "r²SCAN+U (U = 2.4 eV on Ni)", "starting_structure": "a calculated one from the Alexandria database"}, "values": {"neel_temperature_K": 54, "mean_field_temperature_K": 71, "curie_weiss_temperature_K": -73, "model_keeps_the_order": true, "magnon_bandwidth_meV": 19, "fastest_magnon_speed_km_per_s": 6.0, "mean_spins_with_what_they_induce_μB": {"Ni": 2.0}, "chief_couplings": [{"pair": "Ni–Ni", "distance_Å": 3.04, "neighbours": 2, "spins": "parallel", "J_meV": 0.2}, {"pair": "Ni–Ni", "distance_Å": 3.62, "neighbours": 4, "spins": "opposed", "J_meV": -2.39}, {"pair": "Ni–Ni", "distance_Å": 3.62, "neighbours": 4, "spins": "opposed", "J_meV": -2.23}, {"pair": "Ni–Ni", "distance_Å": 4.55, "neighbours": 2, "spins": "parallel", "J_meV": -0.01}, {"pair": "Ni–Ni", "distance_Å": 4.74, "neighbours": 2, "spins": "parallel", "J_meV": 0.01}, {"pair": "Ni–Ni", "distance_Å": 5.47, "neighbours": 2, "spins": "parallel", "J_meV": -0.02}, {"pair": "Ni–Ni", "distance_Å": 5.63, "neighbours": 2, "spins": "parallel", "J_meV": -0.09}, {"pair": "Ni–Ni", "distance_Å": 5.63, "neighbours": 4, "spins": "opposed", "J_meV": 0.01}, {"pair": "Ni–Ni", "distance_Å": 6.27, "neighbours": 4, "spins": "opposed", "J_meV": -0.03}, {"pair": "Ni–Ni", "distance_Å": 6.57, "neighbours": 2, "spins": "parallel", "J_meV": -0.18}, {"pair": "Ni–Ni", "distance_Å": 6.85, "neighbours": 2, "spins": "parallel", "J_meV": -0.06}, {"pair": "Ni–Ni", "distance_Å": 7.24, "neighbours": 4, "spins": "parallel", "J_meV": 0.01}]}, "measured": ["Measured on NiF2 (tetragonal, P42/mnm): Curie-Weiss temperature -116 K.", "Measured on NiF2 (P42/mnm): Néel temperature 73.2 K (specific heat anomaly).", "Measured on NiF2 (P42/mnm): Néel temperature 73 K (on a bulk sample).", "Measured on NiF2 (phase not stated): Néel temperature 73 K (weak ferromagnet)."], "ground_state": {"method": "r²SCAN+U", "program": "dft", "energy_above_hull_meV_per_atom": 10, "magnetic_order": "antiferromagnetic"}, "notes_on_the_results": {"notes": ["They are fitted to E = −Σ J e·e over pairs of unit vectors, so a positive J favours parallel spins. There are 13 couplings, out to 7.2 Å, which take in those of longer bonds. Of the couplings, 1 is too small to tell from none, and taken as none. The fit has no separate term for 4 bonds within that reach, the shortest at 5.47 Å, so their couplings are either missing or taken in by others. The fit misses the energies by 0.01 meV per spin, where those energies span 19 meV per spin.", "All of one atom's couplings add up to: Ni +18.3 meV. In such a sum each counts as positive where it favours this order. In the model, parallel spins lie 19 meV per spin above this order, with the structure held.", "In the model this order is stable against every small turn, so no spiral, canting or other order lies lower.", "The remaining notes are on the crystal's structure and ground state.", "The crystal lies 10 meV per atom above another structure of this formula, a measured one (COD 2100985) in space group P4_2/mnm."]}, "run_times": {"this_property": ["r²SCAN+U single point, 21 runs (spin-polarised): from 11 s (12 atoms, 72 k-points) to 33 s (24 atoms, 36 k-points) on 4 vCPUs (AMD EPYC), summing to 7.5 min.", "r²SCAN+U single point, 3 runs (24 atoms, spin-polarised): from 9 s (48 k-points) to 11 s (45 k-points) on 16 vCPUs (AMD EPYC), summing to 31 s.", "UppASD, classical Heisenberg Monte Carlo temperature scan with the model's ground state and spin waves (4 spins and 68 couplings per cell, supercells of some thousands of spins): 24 s on 16 vCPUs (AMD EPYC).", "Together these used 45 vCPU-minutes."]}}